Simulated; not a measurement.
{"formula": "BaSi7P10", "space_group": "P1", "property": "lattice thermal conductivity", "of": {"temperature_K": 300}, "method": {"name": "the phonons' Boltzmann equation with three-phonon, four-phonon and isotope scattering, and wave-like tunnelling between branches, on forces from r²SCAN", "program": "The DFT code, phono3py 4.13 and FourPhonon 1.3, with our own scripts for the force constants", "known_error": "In our test of r²SCAN near 300 K on 44 crystals that are bonded in three dimensions, it lay typically 13% above single crystals' measured values and 50% above polycrystals', and one in ten was off by a factor of 2."}, "notes": ["The crystal is taken as perfectly ordered, and any mixing of its elements on one kind of site, as in a solid solution, would usually lower the conductivity, and greatly if their masses differ widely.", "The conductivity is a mean over directions, for the perfect lattice as it is at 0 K, whether or not that survives to this temperature.", "The force constants were fitted to the forces in 296 randomly displaced supercells, with Born charges found by perturbation theory with r²SCAN.", "The strongest bonds set the cubic forces' share, which says little of a loosely held atom.", "The carriers' medians are weighted by the heat that each mode carries, and that of the free path needn't be the product of the other two. These medians follow whichever modes still carry the heat, so more scattering can raise them.", "Branches are counted from the lowest at each wavevector.", "The phonons' mesh has 441 wavevectors, and a listed mode's share of the heat is that of all its equivalent wavevectors together. The modes nearest Γ also stand for the longer waves that the mesh misses, so their shares, and those of the lowest frequencies, depend on the mesh.", "Tunnelling between branches is in the conductivity, and is left out of the shares of the heat and of the medians.", "The grains' walls are taken to scatter every phonon. The values by axis within one grain have the bulk crystal's tunnelling.", "Wavevectors q are in the reciprocal axes of the conventional cell."], "structure": {"cell": {"a": 6.218, "b": 8.157, "c": 8.203, "alpha": 106.8, "beta": 98.75, "gamma": 105.32}, "sites": [["Ba", "1a", -0.002, 0.0011, 0.0004], ["Si", "1a", 0.0407, 0.825, 0.4482], ["Si", "1a", 0.2354, 0.586, 0.0878], ["Si", "1a", 0.4145, 0.2986, 0.7394], ["Si", "1a", 0.4861, 0.6427, 0.5236], ["Si", "1a", 0.5692, 0.0114, 0.3634], ["Si", "1a", 0.6651, 0.3833, 0.1722], ["Si", "1a", 0.9463, 0.4645, 0.6196], ["P", "1a", 0.1008, 0.3566, 0.8182], ["P", "1a", 0.2087, 0.7265, 0.6459], ["P", "1a", 0.2784, 0.092, 0.4575], ["P", "1a", 0.3527, 0.4327, 0.2535], ["P", "1a", 0.4493, 0.8453, 0.0837], ["P", "1a", 0.5436, 0.1678, 0.9136], ["P", "1a", 0.6659, 0.554, 0.7262], ["P", "1a", 0.7554, 0.9069, 0.5576], ["P", "1a", 0.8352, 0.255, 0.3486], ["P", "1a", 0.9178, 0.6393, 0.1659]], "relaxed_in": "r²SCAN", "starting_structure": "a calculated one from the Open Quantum Materials Database"}, "values": {"conductivity_W_per_m_K": 4.7, "conductivity_by_axis_W_per_m_K": {"a": 5.1, "b": 4.5, "c": 4.5}, "principal_conductivities_W_per_m_K": [4.2, 4.6, 5.4], "isotopically_pure_conductivity_W_per_m_K": 4.7, "conductivity_in_100_nm_grains_W_per_m_K": 2.6, "conductivity_by_axis_within_one_100_nm_grain_W_per_m_K": {"a": 3.2, "b": 2.4, "c": 2.2}, "frequency_below_which_heat_is_carried_in_100_nm_grains_cm-1": {"50%": 92, "90%": 226}, "percent_of_heat_by_the_lowest_three_branches_in_100_nm_grains": 36, "lattice_thermal_diffusivity_mm2_per_s": 2.9, "isochoric_heat_capacity_MJ_per_m3_K": 1.65, "heat_carriers": {"median_free_path_nm": 88, "median_speed_km_per_s": 3.2, "median_lifetime_ps": 25, "percent_of_heat_capacity_that_carries_half_the_heat": 0.32}, "frequency_below_which_heat_is_carried_cm-1": {"50%": 43, "90%": 194}, "percent_of_heat_by_frequency_cm-1": {"0 to 25": 15, "25 to 50": 43, "50 to 75": 4, "75 to 100": 13, "100 to 125": 6, "125 to 150": 3, "150 to 175": 3, "175 to 200": 3, "200 to 225": 3, "225 to 250": 2, "over 250": 4}, "percent_of_heat_by_branch": {"1": 29, "2": 19, "3": 15, "4": 5, "5": 6, "6": 6, "7 to 54": 20}, "modes_that_carry_the_most_heat": [{"branch": 1, "at": "q = (1/9, 0, 0)", "equivalent_wavevectors": 2, "frequency_cm-1": 23, "speed_km_per_s": 4.2, "lifetime_ps": 110, "percent_of_heat": 3.7}, {"branch": 1, "at": "q = (0, 0, 1/7)", "equivalent_wavevectors": 2, "frequency_cm-1": 18, "speed_km_per_s": 3.4, "lifetime_ps": 160, "percent_of_heat": 3.6}, {"branch": 1, "at": "q = (0, 1/7, 0)", "equivalent_wavevectors": 2, "frequency_cm-1": 21, "speed_km_per_s": 3.9, "lifetime_ps": 120, "percent_of_heat": 3.5}, {"branch": 3, "at": "q = (0, 0, 1/7)", "equivalent_wavevectors": 2, "frequency_cm-1": 39, "speed_km_per_s": 5.8, "lifetime_ps": 53, "percent_of_heat": 3.4}, {"branch": 3, "at": "q = (0, 1/7, 0)", "equivalent_wavevectors": 2, "frequency_cm-1": 40, "speed_km_per_s": 5.8, "lifetime_ps": 50, "percent_of_heat": 3.3}, {"branch": 1, "at": "q = (1/9, −1/7, 0)", "equivalent_wavevectors": 2, "frequency_cm-1": 25, "speed_km_per_s": 3.8, "lifetime_ps": 96, "percent_of_heat": 2.8}, {"branch": 2, "at": "q = (0, 0, 1/7)", "equivalent_wavevectors": 2, "frequency_cm-1": 25, "speed_km_per_s": 3.9, "lifetime_ps": 93, "percent_of_heat": 2.8}, {"branch": 3, "at": "q = (0, 1/7, −1/7)", "equivalent_wavevectors": 2, "frequency_cm-1": 45, "speed_km_per_s": 5.4, "lifetime_ps": 41, "percent_of_heat": 2.4}], "heat_capacity_weighted_anharmonic_linewidth_percent_of_frequency": 0.7, "cubic_forces_at_classical_thermal_displacements_percent_of_harmonic": 15, "four_phonon_percent_of_heat_carrying_phonons_scattering": 5, "tunnelling_percent_of_conductivity": 3}, "ground_state": {"method": "r²SCAN", "program": "dft", "energy_above_hull_meV_per_atom": 0, "magnetic_order": "none"}, "notes_on_the_results": {"notes": ["The direction of the lowest principal value lies 39° from the normal to a and b.", "The conductivity would be 6% higher without four-phonon scattering, and unchanged in the relaxation-time approximation.", "Our own correction for the longest sound waves, which phono3py's mesh samples poorly, gives 19% of the conductivity.", "Tunnelling isn't calculated again for the mean values without four-phonon scattering, with one isotope of each element and in grains, but is held at 0.16 W/(m K).", "By the fitted force constants, the lowest optical mode at Γ is 64 cm⁻¹, moving the atoms mostly along a, with 75% of its kinetic energy on Ba, 14% on P and 11% on Si; and the lowest mode of the waves that double the cell, at q = (0, 0, 1/2), is 47 cm⁻¹, moving the atoms mostly along a, with 65% of its kinetic energy on Ba, 23% on P and 12% on Si.", "A separate calculation of its harmonic spectrum, by frozen waves, found no imaginary mode at its own wavevectors.", "The remaining notes are on the crystal's structure and ground state.", "At its size, the gap in r²SCAN is typically 20 to 40% too narrow, by our tests, and can be under half the real one."]}, "run_times": {"this_property": ["Drawing of randomly displaced supercells: 6 s on 4 vCPUs (Intel Xeon).", "r²SCAN single point, 272 runs: from 7 s (72 atoms, 4 k-points) to 36 s (72 atoms, 2×2×2 k-mesh) on 16 vCPUs (AMD EPYC), summing to 60 min.", "r²SCAN single point, 28 runs (54 atoms, 4 k-points): 12 to 20 s each on 4 vCPUs (AMD EPYC), summing to 7.8 min.", "r²SCAN DFPT permittivity and Born charges with their ground state (18 atoms, 80 k-points, further k-points of its own for the field's response): 85 s on 16 vCPUs (AMD EPYC).", "phono3py and FourPhonon, phonon Boltzmann transport with three-phonon scattering and randomly sampled four-phonon processes, after a fit of force constants to given forces (18 atoms, 441 three-phonon q-points): 40 min on 32 vCPUs (Intel Xeon).", "Together these used 38 vCPU-hours."]}}